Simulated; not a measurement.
{"subject": "Diffusion of one In adatom on Cu(110)", "series": ["Adatoms on Cu(110), in which the adatom changes", "In adatoms on metals' fcc (110) faces, in which the substrate's metal changes"], "substrate": "The cell has Cu₈₄ and one adatom, in 10.07 × 10.68 Å at 90°, and is 23.1 Å high. It was cut from the fcc crystal (a = 3.561 Å in r²SCAN+rVV10), with close-packed rows along x, and its lowest 36 atoms are held. The clean slab was relaxed in each semilocal method, also from one random shake, which found nothing lower by over 0.02 eV. No other reconstruction was tried, whatever the real face does.", "method": {"r²SCAN+rVV10": "Plane-wave PAW in the DFT code, with a cutoff of 450 eV (the middle of a smooth one), 3 × 3 k-points centred on Γ, Gaussian smearing of 0.15 eV extrapolated to zero, and a dipole correction. Sites and saddles were run without spin, unless a test of each found a lower magnetic state. Each site and saddle is converged to 0.03 eV/Å on DFT's own forces, and each saddle's DFT curvature along its path is negative or nearly zero, unless a doubt says otherwise. Forces had an SCF tolerance of 1e-6 eV an atom, which is looser than the default. Each energy had the default, and the program's search for lower electronic states.", "PBEsol": "Converged in the same way at its own lattice constant (+0.1%), with a cutoff of 420 eV. Its points began at r²SCAN+rVV10's, and it had no search of its own for other sites or paths.", "RPBE": "Converged in the same way at its own lattice constant (+3.2%), with a cutoff of 420 eV. Its points began at r²SCAN+rVV10's, and it had no search of its own for other sites or paths.", "search": "The learned potential PET-MAD-S v1.6.0, corrected to this case's 22 r²SCAN+rVV10 points, proposed the structures. From 7 unlike places it found 1 site and traced 2 paths between sites, and 2 exchanges with one surface atom, of which DFT followed the lowest if it came within about 0.6 eV of the hops. Every energy here is DFT's, but which sites a saddle joins, and the stability of each point in other directions, rest on that corrected potential.", "left_out": "The energies have no zero-point or thermal part, and no spin–orbit coupling. The cell is neutral, and the surface has no defects but those named."}, "known_errors": ["Against 87 measured barriers on flat faces, mostly of metals, r²SCAN+rVV10's median error is 26% (0.08 eV), more often too high than too low, which misses our mark of 20%. Between cases that share an adatom or a substrate and differ by over 0.1 eV, it has the right order in 169 of 186 pairs, with a mean error of 47% of the mean difference. The measurements have errors too, and those of different laboratories sometimes differ severalfold. On the 67 that all three have, the median errors are 25% in r²SCAN+rVV10, 26% in PBEsol and 19% in RPBE.", "Against 26 measured adsorption energies of metal atoms, nearly all on metals, r²SCAN+rVV10's median error is 26% (0.53 eV; always guessing the measured median gives 15%), and it binds too strongly in 21. That misses our mark of 10%.", "A harder search from other starts, begun on another potential, was made for 24 random cases of this sort. It changed none of 31 barriers by over 0.03 eV, and 2 more had a value in only one of the searches. Rearranged structures are only met by chance, and it met one over 0.1 eV below the usual search's lowest in 1 of those cases. In one its lowest site was 1.6 eV (20%) higher.", "In 15 random cases on flat metals, two more layers with a finer k-mesh and more vacuum changed barriers by a mean of 0.01 eV (2% of their mean size) and at most 0.03 eV, and adsorption energies by a mean of 0.04 eV (1% or less of their mean size) and at most 0.14 eV. In 1 case the larger cell gave no barrier. In one more the two cells' lowest sites were unlike structures, 2.8 eV apart.", "In 11 random cases on flat metals, a wider cell changed barriers by a mean of 0.01 eV (3% of their mean size) and at most 0.07 eV, and adsorption energies by a mean of 0.04 eV (1% of their mean size) and at most 0.11 eV. In one more the two cells' lowest sites were unlike structures, 1.1 eV apart."], "meanings": "An adsorption energy is from the clean slab and the free atom, and is negative where the atom binds. A barrier for hopping is the highest saddle on the lowest route that was found from the adatom's lowest site to a copy of it, less that site's energy. A structure counts as rearranged, and not as a site, if an atom of the slab has left its place, or if the adatom lies over 2 Å below where it would touch the slab from above (by covalent radii). In an exchange the adatom takes a surface atom's place, and that atom becomes the adatom. Its barrier also counts from the lowest site.", "energies_eV": {"barrier for hopping, in the easiest direction": {"r²SCAN+rVV10": 0.212, "PBEsol": 0.215, "RPBE": 0.157}, "barrier for hopping, in any other direction": {"r²SCAN+rVV10": 0.717, "PBEsol": 0.725, "RPBE": 0.506}, "barrier for exchange with a surface atom": {"r²SCAN+rVV10": 0.321, "PBEsol": 0.323, "RPBE": 0.273}, "adsorption energy": {"r²SCAN+rVV10": -3.35, "PBEsol": -3.356, "RPBE": -2.446}}, "agreement_between_methods": ["The barrier for hopping spans 0.058 eV among these 3 methods, or 30% of their mean size.", "The adsorption energy spans 0.910 eV among these 3 methods, or 30% of their mean size.", "Of the easiest hop and exchange, the easiest hop is lower in r²SCAN+rVV10, PBEsol and RPBE.", "They agree on the sign of each energy that more than one of them gives."], "rates_per_second": {"about": "At 25, 100, 250 and 400 °C, for crossing one copy of that saddle from the site that its barrier counts from, by transition-state theory with no tunnelling or recrossing. Every method takes r²SCAN+rVV10's prefactors, which treat the adatom alone, on a held slab, as a quantum harmonic oscillator. The prefactors haven't been checked against measurements, and an error of 0.1 eV in a barrier changes a rate 49-fold at 25 °C and 5.6-fold at 400 °C.", "hopping, in the easiest direction": {"prefactor": "1.5e12, 1.5e12, 1.5e12, 1.5e12 (from vibrations of 1.7, 2.8 and 3.1 THz at the site, and 3.0 and 3.3 THz across the saddle)", "note": "The barrier is under 3 kT from 400 °C in RPBE. The motion is then no longer by separate hops, and the rate is only a scale.", "r²SCAN+rVV10": "3.9e8, 2.1e9, 1.4e10, 3.9e10", "PBEsol": "3.5e8, 1.9e9, 1.3e10, 3.7e10", "RPBE": "3.4e9, 1.1e10, 4.6e10, 1.0e11", "fastest_over_slowest": "9.6, 6.1, 3.6, 2.7"}, "hopping, in any other direction": {"prefactor": "2.7e12, 2.7e12, 2.7e12, 2.7e12 (from vibrations of 1.7, 2.8 and 3.1 THz at the site, and 1.6 and 3.4 THz across the saddle)", "r²SCAN+rVV10": "2.0e0, 5.5e2, 3.3e5, 1.1e7", "PBEsol": "1.5e0, 4.3e2, 2.8e5, 1.0e7", "RPBE": "7.5e3, 3.9e5, 3.6e7, 4.3e8", "fastest_over_slowest": "5.0e3, 9.1e2, 1.3e2, 44"}, "exchange with a surface atom": {"prefactor": "1.5e12, 1.5e12, 1.5e12, 1.5e12 (assumed to be that for hopping in the easiest direction, so these rates may be tenfold off or more)", "r²SCAN+rVV10": "5.7e6, 7.0e7, 1.2e9, 6.0e9", "PBEsol": "5.2e6, 6.6e7, 1.2e9, 5.8e9", "RPBE": "3.7e7, 3.1e8, 3.5e9, 1.4e10", "fastest_over_slowest": "7, 4.7, 3, 2.4"}}, "routes_in_r²SCAN+rVV10": {"barrier for hopping, in the easiest direction": "The route runs along the close-packed rows. On the corrected potential the route has 1 move, of 2.5 Å, and advances by (2.5, 0.0) Å.", "barrier for hopping, in any other direction": "The route runs across the close-packed rows. On the corrected potential the route has 1 move, of 3.6 Å, and advances by (0.0, -3.6) Å.", "barrier for exchange with a surface atom": "On the corrected potential the Cu atom that is pushed out ends 4.5 Å from where the adatom was, across the close-packed rows."}, "sites_and_saddles_in_r²SCAN+rVV10": {"lowest site": {"place": "a hollow of the trough", "nearest_neighbours_A": "4 Cu at 2.69, 1 Cu at 2.72", "height_over_the_clean_slab's_outermost_atom_A": 1.53, "most_displaced_atom_of_the_slab": "Cu, by 0.07 Å", "adatom's_Bader_charge_e": 0.28, "adatom's_Hirshfeld_moment_muB": 0.0, "change_in_the_work_function_eV": 0.02, "atoms_around_the_adatom_A": "In 0.00 0.00 0.00; Cu -1.26 1.84 -1.50; Cu 1.26 1.84 -1.50; Cu -1.26 -1.84 -1.50; Cu 1.26 -1.84 -1.50; Cu 0.00 0.00 -2.72; Cu -2.51 0.00 -2.65; Cu 2.51 0.00 -2.65"}, "saddle of the hop in the easiest direction": {"energy_over_the_lowest_site_eV": 0.212, "place": "a long bridge, in the trough", "nearest_neighbours_A": "2 Cu at 2.53, 2 Cu at 2.96", "height_over_the_clean_slab's_outermost_atom_A": 1.58, "most_displaced_atom_of_the_slab": "Cu, by 0.20 Å", "adatom's_Bader_charge_e": 0.33, "adatom's_Hirshfeld_moment_muB": 0.0, "change_in_the_work_function_eV": -0.01, "adatom's_rough_share_of_the_motion_along_the_path": 0.96, "atoms_around_the_adatom_A": "In 0.00 0.00 0.00; Cu 0.00 1.98 -1.58; Cu 0.00 -1.98 -1.58; Cu 1.24 0.00 -2.68; Cu -1.25 0.00 -2.68; Cu 2.49 -1.80 -1.55; Cu 2.49 1.80 -1.55; Cu -2.49 -1.80 -1.55; Cu -2.49 1.80 -1.55"}, "saddle of the hop in another direction": {"energy_over_the_lowest_site_eV": 0.717, "place": "a short bridge, on a row", "nearest_neighbours_A": "2 Cu at 2.57", "height_over_the_clean_slab's_outermost_atom_A": 2.2, "most_displaced_atom_of_the_slab": "Cu, by 0.04 Å", "adatom's_Bader_charge_e": 0.37, "adatom's_Hirshfeld_moment_muB": 0.0, "change_in_the_work_function_eV": -0.29, "adatom's_rough_share_of_the_motion_along_the_path": 0.98, "atoms_around_the_adatom_A": "In 0.00 0.00 0.00; Cu 1.29 -0.01 -2.22; Cu -1.29 -0.01 -2.22; Cu 0.00 1.77 -3.34; Cu 0.00 -1.79 -3.34; Cu 1.26 3.54 -2.19; Cu -1.26 3.54 -2.19; Cu 3.77 -0.01 -2.18; Cu -3.77 -0.01 -2.18; Cu 1.26 -3.56 -2.19; Cu -1.26 -3.56 -2.19"}, "saddle of the exchange": {"energy_over_the_lowest_site_eV": 0.321, "nearest_neighbours_A": "1 Cu at 2.52, 1 Cu at 2.57, 1 Cu at 2.68, 1 Cu at 2.83, 1 Cu at 2.94", "height_over_the_clean_slab's_outermost_atom_A": 1.31, "most_displaced_atom_of_the_slab": "Cu, by 0.96 Å, with its neighbours 1 Cu at 2.34, 1 Cu at 2.36, 1 In at 2.52, 1 Cu at 2.57, 1 Cu at 2.60, 1 Cu at 2.69 Å", "adatom's_Bader_charge_e": 0.29, "adatom's_Hirshfeld_moment_muB": 0.0, "change_in_the_work_function_eV": 0.01, "adatom's_rough_share_of_the_motion_along_the_path": 0.4, "atoms_around_the_adatom_A": "In 0.00 0.00 0.00; Cu -0.42 -2.34 -0.84; Cu -0.41 2.18 -1.30; Cu 0.88 0.31 -2.52; Cu 2.02 -1.53 -1.27; Cu -1.64 0.28 -2.42; Cu 2.08 2.05 -1.28; Cu -2.82 -1.54 -1.28; Cu -2.91 2.07 -1.29; Cu -0.39 -1.50 -3.67; Cu 3.37 0.26 -2.42"}, "end of the exchange": {"nearest_neighbours_A": "1 Cu at 2.59, 1 Cu at 2.62, 1 Cu at 2.65, 1 Cu at 2.67, 1 Cu at 2.71, 1 Cu at 2.88, 1 Cu at 2.99, 1 Cu at 3.00", "height_over_the_clean_slab's_outermost_atom_A": 0.58, "most_displaced_atom_of_the_slab": "Cu, by 2.60 Å, with its neighbours 1 Cu at 2.35, 1 Cu at 2.39, 1 Cu at 2.43, 1 Cu at 2.50, 1 In at 2.59 Å", "place": "in the place of the atom that it pushed out", "adatom's_Bader_charge_e": 0.34, "adatom's_Hirshfeld_moment_muB": 0.0, "change_in_the_work_function_eV": -0.07, "atoms_around_the_adatom_A": "In 0.00 0.00 0.00; Cu -1.51 -2.04 0.55; Cu 2.55 -0.21 -0.57; Cu 1.24 1.58 -1.73; Cu -2.61 -0.16 -0.54; Cu -1.32 1.59 -1.75; Cu 1.23 -1.97 -1.71; Cu -1.31 -2.00 -1.80; Cu -0.04 -0.20 -3.00; Cu -0.04 3.33 -0.59; Cu -0.07 -3.76 -0.55; Cu 2.48 -0.22 -3.02; Cu -2.56 -0.20 -3.01"}}, "clean_surface": {"work_function_eV": {"r²SCAN+rVV10": 4.44, "PBEsol": 4.48, "RPBE": 4.18}, "top_layer's_d_band_centre_from_the_Fermi_level_eV": {"r²SCAN+rVV10": {"Cu": -2.43}}}, "free_atom": {"moment_muB": {"r²SCAN+rVV10": 1.0, "PBEsol": 1.0, "RPBE": 1.0}}, "run_times": ["r²SCAN+rVV10 relaxation of a bulk metal in the DFT code (1 atoms): 8 s on 8 vCPUs (AMD EPYC).", "r²SCAN+rVV10 relaxation of a clean slab (84 atoms): 425 s on 16 vCPUs (AMD EPYC).", "search for sites and paths on the learned potential PET-MAD-S v1.6.0 (85 atoms): 244 s on 8 vCPUs (AMD EPYC).", "r²SCAN+rVV10 single points that steer the search in the DFT code, 3 runs (85 atoms): 9 to 17 s each on one H100.", "search for sites and paths on the learned potential PET-MAD-S v1.6.0, corrected to the DFT points so far, 2 runs (85 atoms): 287 to 422 s each on 8 vCPUs (AMD EPYC, Intel Xeon).", "r²SCAN+rVV10 points that settle a minimum, and its search for lower states, in the DFT code, 2 runs (85 atoms): 38 s each on one H100.", "r²SCAN+rVV10 points that settle a saddle, and its search for lower states, in the DFT code, 4 runs (85 atoms): 45 to 59 s each on one H100.", "r²SCAN+rVV10 single point of a clean slab, with the search for lower states, in the DFT code (84 atoms): 434 s on 16 vCPUs (AMD EPYC).", "r²SCAN+rVV10 states of a free atom in the DFT code (1 atoms): 169 s on 8 vCPUs (AMD EPYC).", "r²SCAN+rVV10 single points for the adatom's vibrations in the DFT code, 3 runs (85 atoms): 22 to 24 s each on one H100.", "PBEsol relaxation of a bulk metal in the DFT code (1 atoms): 7 s on 8 vCPUs (AMD EPYC).", "PBEsol relaxation of a clean slab, 2 runs (84 atoms): 30 to 245 s each on 16 vCPUs (AMD EPYC).", "PBEsol single point of a clean slab, with the search for lower states, in the DFT code (84 atoms): 241 s on 16 vCPUs (AMD EPYC).", "PBEsol states of a free atom in the DFT code (1 atoms): 49 s on 8 vCPUs (AMD EPYC).", "PBEsol points that settle a minimum, and its search for lower states, in the DFT code (85 atoms): 40 s on one H100.", "PBEsol points that settle a saddle, and its search for lower states, in the DFT code, 4 runs (85 atoms): 32 to 46 s each on one H100.", "RPBE relaxation of a bulk metal in the DFT code (1 atoms): 6 s on 8 vCPUs (AMD EPYC).", "RPBE relaxation of a clean slab, 2 runs (84 atoms): 29 to 254 s each on 16 vCPUs (AMD EPYC).", "RPBE single point of a clean slab, with the search for lower states, in the DFT code (84 atoms): 245 s on 16 vCPUs (AMD EPYC).", "RPBE states of a free atom in the DFT code (1 atoms): 86 s on 8 vCPUs (AMD EPYC).", "RPBE points that settle a minimum, and its search for lower states, in the DFT code (85 atoms): 35 s on one H100.", "RPBE points that settle a saddle, and its search for lower states, in the DFT code, 4 runs (85 atoms): 32 to 47 s each on one H100."]}